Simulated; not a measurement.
{"formula": "C18H12Cl2N2O", "space_group": "P-1", "property": "refractive index and optical absorption", "method": {"name": "r²SCAN+rVV10 by independent particles, moved to HSE06's gap, without excitons, local fields, phonons or spin–orbit coupling", "program": "dft", "known_error": "In our tests on three crystals of molecules or rare-gas atoms the refractive index was 6 to 9% too high, partly because their relaxed cells are denser than the measured ones."}, "notes": ["Local fields, which are strong in a molecule or a molecular ion, would lower the index most along its bonds, and can halve the birefringence, though they hardly changed a carbonate's.", "The onsets rest on HSE06's gap, which is too narrow in such crystals, and leave out excitons, which lower a real edge and so take back much of that error, or reverse it. In our two tests, that gap lay 0.3 and 0.4 eV above the measured edge of absorption.", "Coordinates of k are in the reciprocal axes of the conventional cell.", "The remaining notes are on the crystal's structure and ground state.", "In a crystal of molecules, the gap in r²SCAN+rVV10 was typically 35 to 45% narrower than by G₀W₀ in our tests."], "structure": {"cell": {"a": 9.419, "b": 9.33, "c": 9.449, "alpha": 89.45, "beta": 117.24, "gamma": 90.62}, "sites": [["C", "2i", 0.0349, 0.1982, 0.1761], ["C", "2i", 0.0456, 0.7879, 0.542], ["C", "2i", 0.0844, 0.1582, 0.0649], ["C", "2i", 0.0911, 0.2542, 0.4535], ["C", "2i", 0.1435, 0.2045, 0.3381], ["C", "2i", 0.1417, 0.9068, 0.6322], ["C", "2i", 0.2052, 0.492, 0.988], ["C", "2i", 0.2089, 0.5542, 0.1222], ["C", "2i", 0.2442, 0.1255, 0.1163], ["C", "2i", 0.2744, 0.4933, 0.7647], ["C", "2i", 0.3026, 0.1666, 0.3867], ["C", "2i", 0.2998, 0.4457, 0.5489], ["C", "2i", 0.2888, 0.5534, 0.9124], ["C", "2i", 0.2988, 0.6785, 0.1826], ["C", "2i", 0.3542, 0.1276, 0.2768], ["C", "2i", 0.3564, 0.5352, 0.6765], ["C", "2i", 0.3824, 0.6755, 0.9788], ["C", "2i", 0.3888, 0.738, 0.1142], ["H", "2i", 0.0011, 0.1552, 0.9393], ["H", "2i", 0.0881, 0.7713, 0.8633], ["H", "2i", 0.0808, 0.7338, 0.4625], ["H", "2i", 0.0909, 0.9734, 0.6936], ["H", "2i", 0.1346, 0.3962, 0.9385], ["H", "2i", 0.1402, 0.5084, 0.1776], ["H", "2i", 0.3259, 0.4388, 0.4496], ["H", "2i", 0.3865, 0.1662, 0.5121], ["H", "2i", 0.444, 0.6194, 0.7024], ["H", "2i", 0.4779, 0.0995, 0.3148], ["H", "2i", 0.4494, 0.7246, 0.9234], ["H", "2i", 0.461, 0.8332, 0.1644], ["O", "2i", 0.2721, 0.939, 0.6404], ["N", "2i", 0.1727, 0.3861, 0.6939], ["N", "2i", 0.1897, 0.3561, 0.5626], ["Cl", "2i", 0.3066, 0.0835, 0.9756], ["Cl", "2i", 0.2947, 0.7626, 0.344]], "relaxed_in": "r²SCAN+rVV10", "starting_structure": "a measured one from the Crystallography Open Database"}, "values": {"refractive_index_at_long_wavelengths": 1.92, "electronic_permittivity": 3.68, "refractive_index_at_589_nm": 2.03, "refractive_index_at_589_nm_by_polarisation": {"at 40° from b": 1.62, "at 19° from a": 2.13, "at 42° from c": 2.28}, "birefringence_at_long_wavelengths": 0.519, "birefringence_at_589_nm": 0.659, "abbe_number": 8.3, "onset_of_direct_absorption_at_1_per_μm_eV": 3.15, "onset_above_band_gap_eV": 0.06, "onset_of_direct_absorption_at_10_per_μm_eV": 3.17, "direct_absorption_at_589_nm_per_μm": 0, "efficiency_of_an_ideal_solar_cell_0.5_μm_thick_by_direct_absorption_percent": 3.1}, "ground_state": {"method": "r²SCAN+rVV10", "program": "dft", "energy_above_hull_meV_per_atom": 331, "magnetic_order": "none"}, "notes_on_the_results": {"notes": ["Every transition is moved up by 0.69 eV, which makes the least direct gap 3.15 eV, as in HSE06. The band gap in HSE06 is 3.09 eV, and without phonons nothing is absorbed between the two.", "The transition across r²SCAN+rVV10's least direct gap, at the zone-boundary point k = (−0.5, 0.5, 0.5), is forbidden or nearly so: its Kane energy 2|p|²/m is under 0.01 eV. The first transition at that point whose mean Kane energy is 1 eV or more lies 0.15 eV higher. But absorption is strong just above that gap, so the transition across the least direct gap doesn't describe the edge.", "Some polarisation reaches 1 per μm at 3.15 eV, and at 3.78 eV all of them do, a spread of 0.64 eV. The first polarisation lies at 45° from b and the last nearly perpendicular to the ac plane, 50° apart.", "Up to 10 eV, the mean ε₂, smoothed by 0.1 eV, has 5 peaks, of which the lowest in energy and the most prominent are 3.7 at 3.5 eV, 3.3 at 4.6 eV, 3.6 at 6.0 eV and 1.4 at 8.1 eV.", "Sunlight (AM1.5G) offers 1.4 mA/cm² above the band gap of 3.09 eV, of which a film 500 nm thick on a mirror, with no reflection at its front, absorbs 1.2 by direct transitions. With only the radiative loss of a perfect absorber with that gap, a film's efficiency would be 3.1%.", "The remaining notes are on the crystal's structure and ground state.", "Its volume ends 8% smaller than in the measured structure from which it began. The calculation leaves out thermal and zero-point expansion."]}, "run_times": {"this_property": ["HSE06 single point with band energies (70 atoms, 12 k-points, bands at 6 k-points): 57 s on 32 vCPUs (Intel Xeon).", "r²SCAN+rVV10 single point with independent-particle optics (70 atoms, 3×3×3 k-mesh, 289 bands, k·p interpolation between the k-points): 72 s on 16 vCPUs (Intel Xeon).", "r²SCAN+rVV10 single point with independent-particle optics (70 atoms, 3×3×3 k-mesh, 1 k-point for the optics, 92 empty bands): 74 s on 16 vCPUs (Intel Xeon).", "Together these used 69 vCPU-minutes."]}}